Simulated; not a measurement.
{"formula": "AgSnGeS4", "space_group": "Imma", "property": "Mössbauer parameters", "of": {"nucleus": "119Sn"}, "method": {"name": "r²SCAN", "program": "dft", "known_error": "In our tests its isomer shifts missed 27 measured ones by 0.12 mm/s on average, and its splittings were typically a quarter off, and too large for tin(II)."}, "notes": ["The parameters are for atoms at rest. Velocities are for the γ ray of 23.87 keV. The splitting has the sign of eQVzz, for the excited level's tabulated quadrupole moment Q of −132 mb (Stone, IAEA, INDC(NDS)-0833, 2021).", "The isomer shift is against CaSnO₃ or SnO₂, from the density at the nucleus by a straight line that is fitted to the measured shifts of 27 sites. How well it ranks similar crystals hasn't been tested.", "Spin–orbit coupling is left out, which can move the gradients at and beside Sn. In our tests it moved some heavy elements' by next to nothing, and Bi's in Bi₂Se₃ by over half."], "structure": {"cell": {"a": 7.407, "b": 7.668, "c": 10.689}, "sites": [["Ag", "4e", 0, 0.25, 0.6401], ["Sn", "4a", 0, 0, 0], ["Ge", "4c", 0.25, 0.25, 0.25], ["S", "8h", 0, 0.021, 0.2393], ["S", "8i", 0.2364, 0.25, 0.0081]], "relaxed_in": "r²SCAN", "starting_structure": "a calculated one from the Alexandria database"}, "values": {"sites": {"Sn": {"isomer_shift_mm_per_s": 1.23, "quadrupole_splitting_mm_per_s": 0.3, "Vzz_1e21_V_per_m2": -3.42, "asymmetry": 0.55, "Vzz_axis": "at 20° to its shortest bond (to S)"}}}, "ground_state": {"method": "r²SCAN", "program": "dft", "energy_above_hull_meV_per_atom": 101, "magnetic_order": "none"}, "notes_on_the_results": {"notes": ["By Löwdin's projections, Sn's valence shell holds 1.20 s and 1.95 p electrons, of which the p orbital along the axis of Vzz holds 0.66 electrons, and the two across it 0.64 each on average. These counts move charge from anions to cations, so they compare only between sites with like neighbours, and to about 0.03 electron. In our tests an imbalance of under 0.2 electron followed the gradient poorly. In a few test crystals an s electron was worth about +3.6 mm/s of shift, and a p electron −0.4."]}, "run_times": {"this_property": ["r²SCAN single point with electric field gradients, 2 runs (14 atoms): 14 s (300 k-points) and 16 s (600 k-points) on 16 vCPUs (AMD EPYC).", "r²SCAN single point (14 atoms, 300 k-points): 15 s on 16 vCPUs (AMD EPYC).", "Together these used 12 vCPU-minutes."]}}